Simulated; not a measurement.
{"formula": "PdPtAu6", "space_group": "P4/mmm", "property": "relaxed structure and formation energy", "method": {"name": "r²SCAN", "program": "dft", "known_error": "On alloys and other crystals with few anions or none in our tests, it missed measured formation enthalpies by 0.05 eV per atom and volumes by 1.5% on average. Its competing phases and elements may have used any of our builds. Put on one zero, their energies agreed within 0.13 meV per atom in nine of ten, but about one magnetic run in fifty ended in another state."}, "notes": ["A learned potential took the relaxation's first steps, and DFT finished it. No distortion of lower symmetry was looked for, except any that an order of spins or orbitals brings, so the crystal may be unstable against one.", "The values with spin–orbit coupling rest on a further run, with no atom moved. All the others leave it out.", "The hull is built from a list of measured and predicted phases of these elements, in the same method. Most of those were relaxed by a learned potential and then loosely by DFT, which in a few left the potential's cell as it was.", "In our tests the cohesive energies of 22 transition metals missed by 0.4 eV per atom on average, and a compound carries its elements' errors in proportion.", "The states at the Fermi level are averaged over about 0.1 eV.", "A label such as Au1 counts that element's sites, in the structure's order.", "The formation energy is relative to fcc Pd (ferromagnetic in r²SCAN, unlike the real metal; the moments lower that metal by about 10 meV per Pd atom), fcc Pt and fcc Au.", "Our list of phases has no other structure of this formula, so none was compared."], "values": {"formation_energy_eV_per_atom": -0.026, "energy_above_hull_meV_per_atom": 23, "cohesive_energy_eV_per_atom": 3.82, "band_gap_eV": 0.0, "states_at_fermi_level_per_eV_per_atom": 0.37, "unenhanced_sommerfeld_coefficient_mJ_per_K2_per_mol_of_atoms": 0.86, "density_g_per_cm3": 18.26, "volume_Å3_per_atom": 16.86, "magnetic_order": "none", "formation_energy_with_spin_orbit_eV_per_atom": -0.031, "band_gap_with_spin_orbit_eV": 0.0, "states_at_fermi_level_with_spin_orbit_per_eV_per_atom": 0.39, "dimensions_of_bonding": 3, "is_polar": false, "nearest_neighbours_Å": {"Au–Au": 2.87, "Pd–Au": 2.87, "Pt–Au": 2.88}, "neighbours": {"Pd": "12 Au (8 at 2.87 and 4 at 2.88 Å) [cuboctahedron]", "Pt": "12 Au at 2.88 Å [cuboctahedron]", "Au1": "8 Au at 2.87 Å and 4 Pd at 2.88 Å [cuboctahedron]", "Au2": "4 Pt at 2.88 Å and 8 Au at 2.88 Å [cuboctahedron]", "Au3": "2 Pd at 2.87 Å, 8 Au (2 at 2.87 and 6 at 2.88 Å) and 2 Pt at 2.88 Å [cuboctahedron]"}, "lowest_mixture_of_other_formulas": [{"formula": "PdAu5", "space_group": "Cmmm", "share_of_atoms": 0.5, "formation_energy_eV_per_atom": -0.064, "structure_is_from": "Alexandria"}, {"formula": "PdAu8", "space_group": "I4/mmm", "share_of_atoms": 0.375, "formation_energy_eV_per_atom": -0.044, "structure_is_from": "OQMD"}, {"formula": "Pt", "share_of_atoms": 0.125}], "energy_above_that_mixture_meV_per_atom": 23}, "structure": {"cell": {"a": 4.073, "c": 8.131}, "sites": [["Pd", "1a", 0, 0, 0], ["Pt", "1b", 0, 0, 0.5], ["Au", "1c", 0.5, 0.5, 0], ["Au", "1d", 0.5, 0.5, 0.5], ["Au", "4i", 0, 0.5, 0.2493]], "relaxed_in": "r²SCAN", "before_relaxation": {"source": "a calculated one from the Alexandria database", "space_group": "P4/mmm", "cell": {"a": 4.105, "c": 8.228}, "sites": [["Pd", "1a", 0, 0, 0], ["Pt", "1b", 0, 0, 0.5], ["Au", "1c", 0.5, 0.5, 0], ["Au", "1d", 0.5, 0.5, 0.5], ["Au", "4i", 0, 0.5, 0.2494]]}}, "notes_on_the_results": {"notes": ["No lower state came from starting with parallel or opposed spins."]}, "run_times": {"relaxation_and_ground_state": ["The learned potential PET-MAD, first guess at the structure, which DFT may not use (8 atoms): 16 s on 4 vCPUs (AMD EPYC).", "r²SCAN single point, 11 runs: from 7 s (8 atoms, 288 k-points, light settings) to 41 s (16 atoms, 144 k-points, spin-polarised, light settings) on 4 vCPUs (AMD EPYC), summing to 3.0 min.", "r²SCAN single point (16 atoms, 144 k-points, spin-polarised, light settings): 14 s on 16 vCPUs (AMD EPYC).", "r²SCAN relaxation (8 atoms, 294 k-points, 5 steps): 14 s on 4 vCPUs (AMD EPYC).", "r²SCAN relaxation (8 atoms, 648 k-points, 5 steps): 12 s on 16 vCPUs (AMD EPYC).", "r²SCAN single point with band energies (8 atoms, 384 k-points, bands at 160 k-points): 19 s on 4 vCPUs (AMD EPYC).", "r²SCAN single point with density of states (8 atoms, 128 k-points, 1,024-point k-mesh for the density of states): 21 s on 4 vCPUs (AMD EPYC).", "r²SCAN+SOC single point with density of states (8 atoms, 128 k-points, 1,024-point k-mesh for the density of states): 15 s on 16 vCPUs (AMD EPYC).", "Together these used 28 vCPU-minutes."]}}